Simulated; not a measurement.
{"formula": "Tl3Ca2USe6", "space_group": "C2/m", "property": "refractive index and optical absorption", "method": {"name": "r²SCAN+rVV10 by independent particles, moved to HSE06's gap, without excitons, local fields, phonons or spin–orbit coupling", "program": "dft", "known_error": "We have no test on magnets, and in our tests on 54 other crystals with direct gaps over 1.2 eV, it missed the refractive index measured below the gap by 3% on average."}, "notes": ["In a magnet one shift for all transitions is crude, and those within an ion's own shell, which colour many such crystals, are missing. With Tl and uranium, spin–orbit coupling could lower the edge by anything from almost nothing to about 1.2 eV, and no value from this spectrum is corrected for that. If p, d or f levels of Tl and uranium form a band edge, spin–orbit coupling mixes them, which can brighten a weak or forbidden transition, though not one that parity forbids, and can shrink the spread between polarisations. r²SCAN+rVV10 misplaces the f levels of uranium, so the transitions from or to them are unreliable.", "Spin–orbit coupling, which is left out, splits a partly filled f shell, and may change the gap and this spectrum markedly.", "The onsets share the error of HSE06's gap. We have no test on such magnets, and in our tests on four magnetic dioxides of actinides HSE06 missed the measured gap by 0.3 eV on average.", "The remaining notes are on the crystal's structure and ground state.", "A partly filled 5f shell has several states in r²SCAN, and a calculation can end in one that is up to 0.1 eV per atom above the lowest, with another gap and another ranking of the magnetic orders.", "The ground state's moments on uranium are the spins alone, without the orbital moments that spin–orbit coupling brings. The real moments on uranium, and their order, may be quite different, or they may vanish.", "r²SCAN puts the filled 5f levels of uranium too high and the empty ones too low, so the real gap may be much wider than r²SCAN's.", "r²SCAN+rVV10 can choose the wrong magnetic order, or give one to a crystal that really has none."], "caution": "Some of these results are doubtful; see the notes after them.", "structure": {"cell": {"a": 7.263, "b": 12.533, "c": 7.982, "beta": 107.42}, "sites": [["Tl", "2a", 0, 0, 0], ["Tl", "4g", 0, 0.3295, 0], ["Ca", "4h", 0, 0.1659, 0.5], ["U", "2d", 0, 0.5, 0.5], ["Se", "4i", 0.2587, 0, 0.7132], ["Se", "8j", 0.2251, 0.3437, 0.7057]], "relaxed_in": "r²SCAN+rVV10", "starting_structure": "a calculated one from the Alexandria database"}, "values": {"refractive_index_at_long_wavelengths": 2.73, "electronic_permittivity": 7.47, "refractive_index_at_589_nm": 3.29, "refractive_index_at_589_nm_by_polarisation": {"at 19° from b": 3.19, "at 22° from a": 3.24, "at 29° from c": 3.42}, "birefringence_at_long_wavelengths": 0.153, "birefringence_at_589_nm": 0.23, "abbe_number": null, "onset_of_direct_absorption_at_1_per_μm_eV": 1.89, "onset_above_band_gap_eV": 0.23, "onset_of_direct_absorption_at_10_per_μm_eV": 2.55, "direct_absorption_at_589_nm_per_μm": 4.3, "efficiency_of_an_ideal_solar_cell_0.5_μm_thick_by_direct_absorption_percent": 22.0}, "ground_state": {"method": "r²SCAN+rVV10", "program": "dft", "energy_above_hull_meV_per_atom": 0, "magnetic_order": "antiferromagnetic"}, "notes_on_the_results": {"notes": ["Every transition is moved up by 0.54 eV, which makes the least direct gap 1.80 eV, as in HSE06. The band gap in HSE06 is 1.66 eV, and without phonons nothing is absorbed between the two.", "The transition across r²SCAN+rVV10's least direct gap is weak: its Kane energy 2|p|²/m is 0.16 eV, as a mean over polarisations. The first transition at that point whose mean Kane energy is 1 eV or more lies 1.68 eV higher.", "Some polarisation reaches 1 per μm at 1.80 eV, and at 2.01 eV all of them do, a spread of 0.20 eV. The first polarisation lies at 12° from c and the last at 24° from b, 86° apart.", "Up to 9 eV, the mean ε₂, smoothed by 0.1 eV, has peaks of 12 at 5.0 eV and 3.1 at 8.6 eV.", "Light of 589 nm lies above the direct gap, so the index there is the real part of a complex one, which we haven't tested and which can change fast with the wavelength. The mean index rises by 0.1097 from 656 to 486 nm, for an Abbe number of 20.9, which doesn't count, since the crystal absorbs at or near those wavelengths.", "Sunlight (AM1.5G) offers 23.9 mA/cm² above the band gap of 1.66 eV, of which a film 500 nm thick on a mirror, with no reflection at its front, absorbs 17.7 by direct transitions. With only the radiative loss of a perfect absorber with that gap, a film's efficiency would be 22.0%."]}, "run_times": {"this_property": ["HSE06 single point with band energies, 2 runs (24 atoms, 18 k-points, bands at 6 k-points, spin-polarised): 26 to 27 min each on 32 vCPUs (Intel Xeon).", "PBEsol+U single point, 2 runs (24 atoms, 4 k-points, spin-polarised): 36 to 71 s each on 4 vCPUs (Intel Xeon).", "PBEsol+U search for the lowest filling of the orbitals (24 atoms, 4 k-points, spin-polarised, light settings): 54 s on 4 vCPUs (Intel Xeon).", "r²SCAN+rVV10 single point with independent-particle optics, 2 runs (24 atoms, 72 k-points, spin-polarised): 3.3 min (1 k-point for the optics, 82 empty bands) and 3.0 h (166 empty bands, k·p interpolation between the k-points) on 16 vCPUs (Intel Xeon).", "Together these used 78 vCPU-hours."]}}